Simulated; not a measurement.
{"formula": "LiAl2PN4", "space_group": "I-42m", "property": "band gap", "method": {"name": "HSE06, without phonons or spin–orbit coupling, but for the values that name the coupling", "program": "dft", "known_error": "In our tests on crystals other than halides to which it gave 4 to 6 eV, HSE06 missed 14 measured band gaps by 0.4 eV on average, nearly always too narrow, and 28 edges of absorption by as much, either way."}, "notes": ["HSE06's band edges were sought on its k-mesh, at points where the ground state's bands lie at or near their edges, and where its own levels pointed to a narrower gap. So a place that symmetry doesn't fix is usually taken from those bands, and is only rough.", "Coordinates of k are in the reciprocal axes of the conventional cell."], "values": {"band_gap_eV": 4.38, "gap_type": "indirect", "valence_top_at": "near k = (0.6, 0, 0)", "conduction_bottom_at": "Γ", "least_direct_gap_eV": 5.12, "least_direct_gap_at": "Γ", "band_gap_with_spin_orbit_eV": 4.38}, "structure": {"cell": {"a": 4.465, "c": 7.878}, "sites": [["Li", "2a", 0, 0, 0], ["Al", "4d", 0, 0.5, 0.25], ["P", "2b", 0, 0, 0.5], ["N", "8i", 0.2121, 0.2121, 0.3778]], "relaxed_in": "r²SCAN", "starting_structure": "a calculated one from the Alexandria database"}, "ground_state": {"method": "r²SCAN", "program": "dft", "energy_above_hull_meV_per_atom": 3, "band_gap_eV": 3.67, "magnetic_order": "none"}, "notes_on_the_results": {"notes": ["Spin–orbit coupling doesn't change the gap in r²SCAN on this structure, and so is taken not to change HSE06's."]}, "run_times": {"this_property": ["HSE06 single point with band energies (8 atoms, 75 k-points, bands at 4 k-points): 6 s on 16 vCPUs (Intel Xeon).", "r²SCAN+SOC single point with band energies (8 atoms, 5×5×5 k-mesh, with a search for the band edges over many further k-points): 8 s on 16 vCPUs (Intel Xeon).", "Together these used 3.7 vCPU-minutes.", "Of these, the runs added for a study of the band edges with spin–orbit coupling (methods run: r²SCAN+SOC) used 2.1 vCPU-minutes.", "A calculation may also rest on runs that weren't added for it."]}}